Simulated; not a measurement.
{"formula": "Cd2Os(CN)6", "space_group": "P-31m", "property": "lattice thermal conductivity", "of": {"temperature_K": 600}, "method": {"name": "the phonons' Boltzmann equation with three-phonon, four-phonon and isotope scattering, and wave-like tunnelling between branches, on forces from r²SCAN", "program": "The DFT code, phono3py 4.13 and FourPhonon 1.3, with our own scripts for the force constants", "known_error": "In our tests near 300 K, some in PBEsol, crystals that were too anharmonic for this method or had imaginary modes came out at 0.3 to 4 times the measured value."}, "notes": ["The crystal is taken as perfectly ordered, and any mixing of its elements on one kind of site, as in a solid solution, would usually lower the conductivity, and greatly if their masses differ widely.", "Wavevectors q are in the reciprocal axes of the conventional cell.", "The values leave out spin–orbit coupling.", "The remaining notes are on the crystal's structure and ground state.", "The gap in r²SCAN is typically 20 to 30% too narrow, by our tests.", "With spin–orbit coupling a gap in r²SCAN is usually too narrow, so it needn't be nearer the real one than the gap without."], "caution": "Some of these results are doubtful; see the notes after them.", "structure": {"cell": {"a": 6.363, "c": 6.616}, "sites": [["Cd", "2c", "1/3", "2/3", 0], ["Os", "1b", 0, 0, 0.5], ["C", "6k", 0.2501, 0, 0.3153], ["N", "6k", 0.3864, 0, 0.1956]], "relaxed_in": "r²SCAN", "starting_structure": "a calculated one from the Open Quantum Materials Database"}, "values": {"conductivity_W_per_m_K": null}, "ground_state": {"method": "r²SCAN", "program": "dft", "energy_above_hull_meV_per_atom": 114, "magnetic_order": "none"}, "notes_on_the_results": {"notes": ["The conductivity isn't settled, since the calculation gives its phonons a mean width of 19.3% of their frequencies, counting none as over 100%, which is too wide for the method, whose limit is 8%. That width may be the method's error, since the crystal has stiff bonds, with phonons up to 2166 cm⁻¹, and where such bonds swing, as in a molecular ion, this method can overstate four-phonon scattering. Without four-phonon scattering, whose calculated rates are unsure once they are so high, the mean width would be 6.2%. The fitted force constants give no imaginary phonon.", "The solution itself came to 1.16 W/(m K), as a mean over directions. That and the figures below may be far off, and count as no values. In our tests, crystals that were too anharmonic mostly came out at 0.4 to 0.9 times their measured conductivities, but CuI at 4 times. The force constants were fitted to the forces in 84 randomly displaced supercells, with Born charges found by perturbation theory with r²SCAN.", "By direction, the solution came to 1.10 W/(m K) in the plane of a and b, and 1.30 along c.", "The heat capacity is 2.25 MJ/(m³ K). In displacements as large as classical thermal motion's, the cubic forces are 21% of the harmonic ones. The strongest bonds set that figure, which says little of a loosely held atom. Over all the modes, most of which carry little heat, the phonons' widths are on average 19.3% of their frequencies, and would be 6.2% without four-phonon scattering. Four-phonon collisions make 51% of the scattering of those that carry the heat.", "Half of the heat is carried by phonons below 35 cm⁻¹, and nine tenths below 115, in a spectrum that reaches 2166 and whose widest gap runs from 595 to 2036. Half is carried by free paths of over 11 nm, in modes that hold 0.48% of the heat capacity. Half is carried by phonons that are faster than 2.4 km/s, and half by those that live longer than 3.1 ps. These medians follow whichever modes still carry the heat, so more scattering can raise them.", "By frequency, in steps of 25 cm⁻¹ from zero, the shares of the heat are 25, 42, 17, 4, 2, 1, 1, 1, 1 and 1%, with 5% above 250. By branch, counted from the lowest at each wavevector, the first 6 carry 29, 30, 24, 2, 1 and 2%, and the other 39 together 12%.", "These are the 8 modes with the largest shares of the heat on this mesh of 567 wavevectors, each with its number of equivalent wavevectors, its frequency, speed and lifetime, and their joint share: branch 3 at q = (1/9, 0, 0), ×6, 30 cm⁻¹, 4.2 km/s, 8.6 ps, 8.1%; branch 1 at q = (1/9, 0, 0), ×6, 13 cm⁻¹, 1.9 km/s, 31 ps, 6.2%; branch 2 at q = (1/9, 0, 1/7), ×12, 25 cm⁻¹, 2.8 km/s, 7.3 ps, 5.7%; branch 3 at q = (1/9, 0, 1/7), ×12, 49 cm⁻¹, 4.3 km/s, 3.1 ps, 5.7%; branch 2 at q = (1/9, 0, 0), ×6, 21 cm⁻¹, 3.1 km/s, 11 ps, 5.6%; branch 1 at q = (1/9, 0, 1/7), ×12, 19 cm⁻¹, 1.9 km/s, 9.8 ps, 3.5%; branch 3 at q = (0, 0, 1/7), ×2, 34 cm⁻¹, 4.4 km/s, 6.4 ps, 2.7%; branch 2 at q = (2/9, 0, 1/7), ×12, 34 cm⁻¹, 2.5 km/s, 4.3 ps, 2.0%. The modes nearest Γ also stand for the longer waves that the mesh misses, so their shares, and those of the lowest frequencies, depend on the mesh. The four-phonon rates are sampled at random, so the lifetime and share of a mode that is scattered mostly that way can be far off.", "It would be 76% higher without four-phonon scattering, the same with one isotope of each element, and the same by relaxation times. Tunnelling between modes gives 48% of it, or 0.56 W/(m K), which is left out of the shares of the heat above. Our own correction for the longest sound waves, which phono3py's mesh samples poorly, gives 9% of the conductivity. In grains of 100 nm, whose walls scatter every phonon, it is 1.08 W/(m K), or 93% as much. That includes 0.56 W/(m K) of tunnelling, which was calculated again with the walls' scattering added to the modes' widths. Of the heat in those grains, tunnelling aside, half is carried below 42 cm⁻¹ and nine tenths below 146, and the lowest three branches carry 80%. With tunnelling, the conductivity within such a grain is 1.00 W/(m K) along a, 1.00 along b and 1.22 along c. Tunnelling isn't calculated again for the mean values without four-phonon scattering and with one isotope of each element, but is held at 0.56 W/(m K).", "By the fitted force constants, the lowest optical mode at Γ is 72 cm⁻¹, moving the atoms mostly along c, with 93% of its kinetic energy on Cd; and the lowest mode of the waves that double the cell, at L, is 45 cm⁻¹, with 50% of its kinetic energy on Cd, 31% on Os and 11% on N. A mode can be low because its atoms are heavy, so these shares needn't show which atom is held most loosely.", "At 600 K its phonons are strongly damped. Heat then also shifts their frequencies, which is left out, and can change the value by a third or more. The widths and the four-phonon share may be too high, and the conductivity too low, since the crystal has stiff bonds, with phonons up to 2166 cm⁻¹, and where such bonds swing, as in a molecular ion, this method can overstate four-phonon scattering.", "A separate calculation of its harmonic spectrum, by frozen waves, found no imaginary mode at its own wavevectors."]}, "run_times": {"this_property": ["Drawing of randomly displaced supercells: 2 s on 4 vCPUs (AMD EPYC).", "r²SCAN single point, 50 runs: from 7 s (75 atoms, 4 k-points) to 19 s (75 atoms, 2×2×2 k-mesh) on 16 vCPUs (AMD EPYC), summing to 8.1 min.", "r²SCAN single point, 38 runs: from 10 s (45 atoms, 4 k-points) to 24 s (45 atoms, 2×2×2 k-mesh) on 4 vCPUs (AMD EPYC), summing to 11 min.", "r²SCAN DFPT permittivity and Born charges with their ground state (15 atoms, 81 k-points, further k-points of its own for the field's response): 16 s on 16 vCPUs (AMD EPYC).", "phono3py and FourPhonon, phonon Boltzmann transport with three-phonon scattering and randomly sampled four-phonon processes, after a fit of force constants to given forces (15 atoms, 567 three-phonon q-points): 3.8 min on 16 vCPUs (Intel Xeon).", "Together these used 4.0 vCPU-hours."]}}